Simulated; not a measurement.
{"formula": "K4I3Cl", "space_group": "Cmmm", "property": "Bader charges", "method": {"name": "r²SCAN+rVV10, with Bader's analysis of the density", "program": "our DFT code", "known_error": "In our tests on over 100 crystals, our DFT code's and VASP's mean charges of an element differed by 0.01 e in the median, and by about 0.3 e at most, in perchlorates, where our DFT code's match a calculation with all the electrons."}, "notes": ["A Bader charge is not an oxidation state: in a salt it's usually smaller, and in an alloy it also counts how the atoms share the space.", "Our own script averages the atoms' charges, and gives any maximum of the density on a bond between two like atoms of a non-metal or metalloid to those atoms.", "The values leave out spin–orbit coupling.", "The remaining notes are on the crystal's structure and ground state.", "The gap of a halide in r²SCAN+rVV10 is typically 25 to 35% too narrow, by our tests.", "With spin–orbit coupling a gap in r²SCAN+rVV10 is usually too narrow, so it needn't be nearer the real one than the gap without."], "values": {"mean_charges_e": {"K": 0.83, "I": -0.82, "Cl": -0.88}, "mean_basin_volumes_Å3": {"K": 22.7, "I": 60.7, "Cl": 44.6}}, "structure": {"cell": {"a": 9.673, "b": 13.651, "c": 4.823}, "sites": [["K", "4g", 0.2306, 0, 0], ["K", "4j", 0, 0.2387, 0.5], ["I", "2c", 0.5, 0, 0.5], ["I", "4e", 0.25, 0.25, 0], ["Cl", "2d", 0, 0, 0.5]], "relaxed_in": "r²SCAN+rVV10", "starting_structure": "a calculated one from the Alexandria database"}, "ground_state": {"method": "r²SCAN+rVV10", "program": "our DFT code", "energy_above_hull_meV_per_atom": 22, "magnetic_order": "none"}, "run_times": {"this_property": ["Our DFT code, r²SCAN+rVV10 single point with Bader charges (8 atoms, 120 k-points): 22 s on 4 vCPUs (Intel Xeon)."]}}